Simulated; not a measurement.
{"formula": "K2TlInI4", "space_group": "P2/m", "property": "Bader charges", "method": {"name": "r²SCAN+rVV10, with Bader's analysis of the density", "program": "our DFT code", "known_error": "In our tests on over 100 crystals, our DFT code's and VASP's mean charges of an element differed by 0.01 e in the median, and by about 0.3 e at most, in perchlorates, where our DFT code's match a calculation with all the electrons."}, "notes": ["A Bader charge is not an oxidation state: in a salt it's usually smaller, and in an alloy it also counts how the atoms share the space.", "Our own script averages the atoms' charges, and gives any maximum of the density on a bond between two like atoms of a non-metal or metalloid to those atoms.", "The values leave out spin–orbit coupling.", "The remaining notes are on the crystal's structure and ground state.", "Without spin–orbit coupling, the gap in r²SCAN+rVV10 of a halide of Tl or Pb is typically about 10% too narrow.", "With spin–orbit coupling a gap in r²SCAN+rVV10 is usually too narrow, so it needn't be nearer the real one than the gap without."], "structure": {"cell": {"a": 8.519, "b": 4.92, "c": 8.602, "beta": 109.29}, "sites": [["K", "1a", 0, 0, 0], ["K", "1e", 0.5, 0.5, 0], ["Tl", "1f", 0, 0.5, 0.5], ["In", "1g", 0.5, 0, 0.5], ["I", "2m", 0.2512, 0, 0.7507], ["I", "2n", 0.2509, 0.5, 0.2499]], "relaxed_in": "r²SCAN+rVV10", "starting_structure": "a calculated one from the Alexandria database"}, "values": {"mean_charges_e": {"K": 0.82, "Tl": 0.6, "In": 0.64, "I": -0.72}, "mean_basin_volumes_Å3": {"K": 22.8, "Tl": 34.1, "In": 33.2, "I": 56.8}}, "ground_state": {"method": "r²SCAN+rVV10", "program": "our DFT code", "energy_above_hull_meV_per_atom": 29, "magnetic_order": "none"}, "run_times": {"this_property": ["Our DFT code, r²SCAN+rVV10 single point with Bader charges (8 atoms, 120 k-points): 35 s on 4 vCPUs (Intel Xeon)."]}}